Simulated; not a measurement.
{"formula": "SrCu3Sn2", "space_group": "C2/m", "property": "plasma frequency and Fermi velocity", "method": {"name": "r²SCAN", "program": "The DFT code and BoltzTraP2 26.3.1", "known_error": "In our tests on 28 metals, its plasma frequencies missed the measured ones by 13% in the median and were mostly too high, most of all in the magnets Fe and FeSn, at 1.7 and 2.6 times the measured."}, "notes": ["BoltzTraP2 interpolated the bands from 1690 irreducible k-points. The sums over the Fermi surface are at 300 K, without spin–orbit coupling. The plasma frequency is Drude's, unscreened. All electrons are taken to have one mean free path λ, which isn't calculated. Correlations that make electrons heavier are left out."], "structure": {"cell": {"a": 16.619, "b": 4.361, "c": 7.66, "beta": 114.78}, "sites": [["Sr", "4i", 0.1537, 0, 0.0902], ["Cu", "4i", 0.0057, 0, 0.6596], ["Cu", "4i", 0.3018, 0, 0.5323], ["Cu", "4i", 0.4177, 0, 0.3827], ["Sn", "4i", 0.1749, 0, 0.6482], ["Sn", "4i", 0.4704, 0, 0.7861]], "relaxed_in": "r²SCAN", "starting_structure": "a calculated one from the Alexandria database"}, "values": {"plasma_frequency_eV": 4.16, "rms_fermi_velocity_1e5_m_per_s": 6.15, "resistivity_times_mean_free_path_1e-16_ohm_m2": 18.6, "lowest_plasma_frequency_eV": 2.54, "highest_plasma_frequency_eV": 5.81, "resistivity_times_mean_free_path_along_best_axis_1e-16_ohm_m2": 9.99, "resistivity_times_mean_free_path_along_worst_axis_1e-16_ohm_m2": 43.9}, "ground_state": {"method": "r²SCAN", "program": "dft", "energy_above_hull_meV_per_atom": 69, "magnetic_order": "none"}, "notes_on_the_results": {"notes": ["The plasma frequency is 5.81 eV along b, 3.42 at 7° from a and 2.54 at 7° from the normal to the ab plane, with a root mean square of 4.16. On their own k-mesh, these sums have 0.37 states per eV and atom at the Fermi level.", "The resistivity times λ is 9.99 × 10⁻¹⁶ Ω m² along b, 25.9 at 7° from a and 43.9 at 7° from the normal to the ab plane, with a harmonic mean of 18.6."]}, "run_times": {"this_property": ["r²SCAN single point with band energies, 8 runs (12 atoms, 200 k-points): from 21 s (bands at 85 k-points) to 64 s (bands at 320 k-points) on 16 vCPUs, summing to 4.4 min.", "BoltzTraP2, band interpolation and Boltzmann transport, 4 runs (12 atoms, 7 bands): from 4 s (85 irreducible k-points) to 13 s (1,690 irreducible k-points) on 4 vCPUs (Intel Xeon), summing to 26 s.", "Together these used 72 vCPU-minutes."]}}